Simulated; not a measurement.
{"formula": "PbBi2Nb2O9", "space_group": "Cmc2_1", "property": "elastic stiffness", "method": {"name": "r²SCAN, from the stresses under strains of about 1% with the atoms relaxed, at 0 K", "program": "dft", "known_error": "In our tests of r²SCAN on semiconductors and insulators without moments, the bulk modulus was typically 6% from the measured one (167 crystals), and the shear modulus 4%, mostly too high (57)."}, "notes": ["The constants are the independent ones, in Voigt's notation, with x along a and y in the plane of a and b.", "The first three moduli are a polycrystal's, as Hill's means of Reuss's and Voigt's bounds, and they give the sound speeds and the Debye temperature. The hydrostatic bulk modulus is a single crystal's, in the limit of zero pressure. The minimum conductivity is Cahill's estimate of what vibrations alone would carry in the same solid fully disordered, at high temperature, and isn't the crystal's.", "An elastically stable crystal can still have unstable vibrations.", "The values leave out spin–orbit coupling."], "structure": {"cell": {"a": 24.987, "b": 5.599, "c": 5.64}, "sites": [["Pb", "4a", 0, 0.2457, 0], ["Bi", "8b", 0.2001, 0.2788, 0.062], ["Nb", "8b", 0.0848, 0.2496, 0.4782], ["O", "4a", 0, 0.2095, 0.4309], ["O", "8b", 0.071, 0.4879, 0.7079], ["O", "8b", 0.0858, 0.0204, 0.1792], ["O", "8b", 0.158, 0.3081, 0.4372], ["O", "8b", 0.2498, 0.0199, 0.2608]], "relaxed_in": "r²SCAN", "starting_structure": "a calculated one from the Materials Project"}, "values": {"bulk_modulus_GPa": 65.8, "shear_modulus_GPa": 41.8, "young_modulus_GPa": 104, "poisson_ratio": 0.24, "elastically_stable": true, "elastic_constants_GPa": {"C11": 110, "C12": 53.6, "C13": 30.9, "C22": 176, "C23": 10.8, "C33": 125, "C44": 17.5, "C55": 56.7, "C66": 54.9}, "density_g_per_cm3": 8.04, "hydrostatic_bulk_modulus_GPa": 64.7, "bulk_modulus_bounds_GPa": [64.7, 66.9], "shear_modulus_bounds_GPa": [36.8, 46.9], "universal_anisotropy_index": 1.4, "bulk_over_shear_modulus": 1.57, "young_moduli_along_x_y_z_GPa": [87.7, 150, 117], "linear_compressibilities_along_x_y_z_per_TPa": [5.56, 3.6, 6.3], "longitudinal_sound_speed_km_per_s": 3.89, "transverse_sound_speed_km_per_s": 2.28, "mean_sound_speed_km_per_s": 2.53, "debye_temperature_K": 312, "minimum_lattice_thermal_conductivity_W_per_m_K": 0.81}, "ground_state": {"method": "r²SCAN", "program": "dft", "energy_above_hull_meV_per_atom": 0, "magnetic_order": "none"}, "notes_on_the_results": {"notes": ["The remaining notes are on the crystal's structure and ground state.", "Without spin–orbit coupling, a wide gap in r²SCAN of an oxide of Bi is typically within about 10% of the measured edge of absorption."]}, "run_times": {"this_property": ["r²SCAN relaxation in a fixed cell for the elastic constants, 5 runs (28 atoms, 48 k-points): from 57 s (4 steps) to 16 min (10 steps) on 4 vCPUs, summing to 25 min.", "r²SCAN relaxation in a fixed cell for the elastic constants, 2 runs (28 atoms, 48 k-points): 78 s (8 steps) and 87 s (9 steps) on 16 vCPUs (Intel Xeon).", "Together these used 2.4 vCPU-hours."]}}